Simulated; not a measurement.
{"formula": "Ag2Bi2SeS3", "space_group": "Imm2", "property": "elastic stiffness", "method": {"name": "r²SCAN, from the stresses under small strains with the atoms relaxed, at 0 K", "program": "dft", "known_error": "In our tests of r²SCAN on semiconductors and insulators without moments, the bulk modulus was typically 6% from the measured one (167 crystals), and the shear modulus 4%, mostly too high (57)."}, "notes": ["The values leave out spin–orbit coupling.", "The remaining notes are on the crystal's structure and ground state.", "r²SCAN puts Cu's and Ag's filled d levels too high, so such a compound's gap is typically 0.6 to 1.1 eV too narrow, and can close.", "With spin–orbit coupling a gap in r²SCAN is usually too narrow, so it needn't be nearer the real one than the gap without."], "caution": "Some of these results are doubtful; see the notes after them.", "values": {"bulk_modulus_GPa": null, "shear_modulus_GPa": null, "young_modulus_GPa": null, "poisson_ratio": null, "elastically_stable": null, "elastic_constants_GPa": null, "density_g_per_cm3": 7.22}, "structure": {"cell": {"a": 5.582, "b": 5.706, "c": 11.679}, "sites": [["Ag", "2a", 0, 0, 0], ["Ag", "2b", 0, 0.5, 0.2339], ["Bi", "2a", 0, 0, 0.4938], ["Bi", "2b", 0, 0.5, 0.7462], ["Se", "2a", 0, 0, 0.7532], ["S", "2a", 0, 0, 0.2587], ["S", "2b", 0, 0.5, 0.5105], ["S", "2b", 0, 0.5, 0.9956]], "relaxed_in": "r²SCAN", "starting_structure": "a calculated one from the Materials Project"}, "ground_state": {"method": "r²SCAN", "program": "dft", "energy_above_hull_meV_per_atom": 49, "magnetic_order": "none"}, "notes_on_the_results": {"notes": ["A strain of about 1% moves atoms by up to 0.40 Å, too far for the stresses to be taken as linear in it, so there are no reliable elastic constants. The crystal is very soft along that motion, or unstable. Atoms of the site Ag2, counting that element's sites in the structure's order, move furthest, one of them roughly along [011], under the strain ε₁ = −1%, ε₄ = −1.5% (x along a and y in the plane of a and b).", "A linear fit to the stresses all the same gives, in GPa, C₁₁ = 145, C₁₂ = 39.1, C₁₃ = 35.1, C₂₂ = 136, C₂₃ = 27.1, C₃₃ = 30.2, C₄₄ = 16.7, C₅₅ = 6.7, C₆₆ = 18.7 (atoms relaxed under strains of about 1%, x along a and y in the plane of a and b). Hill's mean of those gives a bulk modulus of 43.5 GPa and a shear modulus of 17.7 GPa. These numbers may be far off, and don't count as results.", "The remaining notes are on the crystal's structure and ground state.", "Spin–orbit coupling takes the ground state's density of states at the Fermi level from 0.00 to 0.03 per eV per atom."]}, "run_times": {"this_property": ["r²SCAN relaxation in a fixed cell for the elastic constants, 6 runs (8 atoms, 288 k-points): from 42 s (9 steps) to 69 s (13 steps) on 16 vCPUs (AMD EPYC), summing to 5.0 min."]}}